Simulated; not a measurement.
{"formula": "Ag6RhF12", "space_group": "R-3", "property": "a calculation that gave no result", "of": {"calculation": "the phonons' Boltzmann equation", "settings": {"functional": "r2SCAN", "temperature": 300, "grain": 100}}, "method": {"name": "the phonons' Boltzmann equation, for the crystal as relaxed in r²SCAN", "program": "dft"}, "notes": ["The remaining notes are on the crystal's structure and ground state.", "Without a U, r²SCAN can turn an insulating oxide or halide with moments into a metal.", "r²SCAN can give a metal moments that are too large, or that the real one lacks, and can choose the wrong order."], "caution": "The crystal's structure or ground state is in some doubt; see the notes after the results.", "structure": {"cell": {"a": 9.972, "c": 9.629}, "sites": [["Ag", "18f", 0.0417, 0.253, 0.6531], ["Rh", "3a", 0, 0, 0], ["F", "18f", 0.0196, 0.2263, 0.3952], ["F", "18f", 0.048, 0.1842, 0.8917]], "relaxed_in": "r²SCAN", "starting_structure": "a calculated one from the Alexandria database"}, "ground_state": {"method": "r²SCAN", "program": "dft", "energy_above_hull_meV_per_atom": 0, "magnetic_order": "ferromagnetic", "kind_of_order_is_decided_in_this_method": false}, "notes_on_the_results": {"notes": ["The conductivity isn't settled, since in 7 of the 37 pairs of displaced supercells the electrons settled with other magnetic moments than the crystal's at rest. The supercells have other k-points and another smearing than the ground state, which can change a metal's moments too.", "The remaining notes are on the crystal's structure and ground state.", "The magnetic order is undecided, since the lowest states are too close to rank with confidence.", "The Rh ions lie on a symmetry axis and, by a rough count from the net moment, may have their d level partly filled, and no run started from a Jahn–Teller distortion that alternates from ion to ion. So r²SCAN could have missed a gap that needs such a distortion, or an order of the orbitals or charges."]}, "run_times": {"this_calculation": ["Drawing of randomly displaced supercells: 3 s on 4 vCPUs (AMD EPYC).", "r²SCAN single point, 78 runs (spin-polarised): from 40 s (57 atoms, 18 k-points) to 4.4 min (95 atoms, 36 k-points) on 16 vCPUs (AMD EPYC), summing to 2.4 h.", "Together these used 39 vCPU-hours."]}}